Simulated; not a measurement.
{"formula": "BaCeCuS3", "space_group": "Cmcm", "property": "Bader charges", "method": {"name": "r²SCAN+rVV10, with Bader's analysis of the density", "program": "our DFT code", "known_error": "In our tests on over 100 crystals, our DFT code's and VASP's mean charges of an element differed by 0.01 e in the median, and by about 0.3 e at most, in perchlorates, where our DFT code's match a calculation with all the electrons."}, "notes": ["A Bader charge is not an oxidation state: in a salt it's usually smaller, and in an alloy it also counts how the atoms share the space.", "Our own script averages the atoms' charges, and gives any maximum of the density on a bond between two like atoms of a non-metal or metalloid to those atoms.", "The remaining notes are on the crystal's structure and ground state.", "r²SCAN leaves the 4f electron of trivalent Ce at the Fermi level, which can make an insulator a metal. A partly filled 4f shell has several states in r²SCAN, and a calculation can end in one that is up to 0.1 eV per atom above the lowest.", "Beside the open 4f shell of trivalent Ce, Eu or Yb, the gap in r²SCAN+rVV10 usually opens at the 4f levels, and was 4 to 8 times too narrow in our tests on five oxides.", "r²SCAN+rVV10 can choose the wrong magnetic order, or give one to a crystal that really has none."], "caution": "The crystal's structure or ground state is in some doubt; see the notes after the results.", "values": {"mean_charges_e": {"Ba": 1.49, "Ce": 1.83, "Cu": 0.4, "S": -1.24}, "mean_basin_volumes_Å3": {"Ba": 26.3, "Ce": 19.6, "Cu": 13.9, "S": 28.7}}, "structure": {"cell": {"a": 4.105, "b": 13.39, "c": 10.625}, "sites": [["Ba", "4c", 0, 0.2563, 0.25], ["Ce", "4a", 0, 0, 0], ["Cu", "4c", 0, 0.5329, 0.25], ["S", "4c", 0, 0.9344, 0.25], ["S", "8f", 0, 0.3642, 0.5732]], "relaxed_in": "r²SCAN+rVV10", "starting_structure": "a calculated one from the Open Quantum Materials Database"}, "ground_state": {"method": "r²SCAN+rVV10", "program": "our DFT code", "energy_above_hull_meV_per_atom": 0, "magnetic_order": "antiferromagnetic", "kind_of_order_is_decided_in_this_method": false}, "notes_on_the_results": {"notes": ["The remaining notes are on the crystal's structure and ground state.", "The magnetic order is undecided, since the lowest states are too close to rank with confidence.", "The gap depends on the order: in r²SCAN+rVV10 and on the same k-points, another state, with a net moment of 1.0 μB per formula unit, has a gap that is 0.08 eV narrower."]}, "run_times": {"this_property": ["Our DFT code, r²SCAN+rVV10 single point with Bader charges (24 atoms, 72 k-points, spin-polarised): 2.5 min on 16 vCPUs (Intel Xeon)."]}}